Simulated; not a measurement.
{"formula": "Sm2O3", "space_group": "C2/m", "property": "relaxed structure and ground state", "method": {"name": "HSEsol", "program": "our DFT code", "in_general": "The crystal is relaxed with density functional theory in our DFT code, a plane-wave PAW code, using HSEsol, a hybrid of PBEsol with a quarter of exact exchange at short range, with spin. DFT starts from a learned potential's guess (PET-MAD or PET-OMat) where that lies near the starting structure, and from the starting structure too where the guess goes far. A few collinear magnetic orders are tried wherever a moment survives, and the relaxation keeps the starting symmetry unless such an order lowers it. All this is at 0 K, for perfectly ordered crystals, without zero-point energy, spin–orbit coupling, a Hubbard U or long-range dispersion forces. Here r²SCAN relaxes each crystal first and searches its magnetic orders. HSEsol then relaxes it again on a coarser k-mesh, and its energy is corrected to the usual mesh by the change that r²SCAN shows between the two. In HSE06, where we tested it, that leaves an error of about 2 meV per atom in an insulator, and up to 20 in a metal. Where both functionals give a crystal no moments and a gap of over 0.15 eV, and r²SCAN shows that the coarser mesh displaces its structure, that is corrected in the same way.", "caveats": ["Holding 4f in the core can leave false steps in formation energy against La and Lu, which keep it in the valence. We haven't measured them in HSEsol. A frozen 4f shell overstates the lanthanides' contraction. In our r²SCAN tests against measured cells, insulators' volumes were typically 2% too large with Pr or Nd and 1 to 2% too small with Dy to Tm, against 0.5% too large with Y, La or Lu.", "HSEsol keeps HSE06's screening length, which HSE06's authors chose partly by its agreement with 13 solids' measured band gaps, and this crystal may have been among them.", "Our PAW files hold the 4f electrons of Sm in the core, as those of a trivalent ion, so its 4f moments and levels are left out unless a method treats that shell by name."]}, "notes": ["Sm is calculated as trivalent, with its 4f electrons held in the core, so their moment and levels are left out. Its PAW file is pslibrary's, regenerated by Quantum ESPRESSO 7.5's atomic code with an added f projector that was set by agreement with VASP.", "Holding 4f in the core can leave false steps in formation energy against La and Lu, which keep it in the valence. We haven't measured them in HSEsol. A frozen 4f shell overstates the lanthanides' contraction. In our r²SCAN tests against measured cells, insulators' volumes were typically 2% too large with Pr or Nd and 1 to 2% too small with Dy to Tm, against 0.5% too large with Y, La or Lu."], "structure": {"cell": {"a": 14.073, "b": 3.585, "c": 8.773, "beta": 99.83}, "sites": [["Sm", "4i", 0.135, 0, 0.4876], ["Sm", "4i", 0.1901, 0, 0.1377], ["Sm", "4i", 0.4662, 0, 0.1882], ["O", "2a", 0, 0, 0], ["O", "4i", 0.0266, 0, 0.6557], ["O", "4i", 0.2962, 0, 0.3742], ["O", "4i", 0.3247, 0, 0.0274], ["O", "4i", 0.3711, 0, 0.715]], "relaxed_in": "HSEsol", "starting_structure": "a measured one from the Crystallography Open Database", "before_relaxation": {"space_group": "C2/m", "cell": {"a": 14.197, "b": 3.627, "c": 8.856, "beta": 99.99}, "sites": [["Sm", "4i", 0.1346, 0, 0.49], ["Sm", "4i", 0.19, 0, 0.1378], ["Sm", "4i", 0.4663, 0, 0.1879], ["O", "2a", 0, 0, 0], ["O", "4i", 0.0259, 0, 0.6562], ["O", "4i", 0.2984, 0, 0.3738], ["O", "4i", 0.325, 0, 0.0265], ["O", "4i", 0.3711, 0, 0.7136]]}}, "values": {"volume_Å3_per_atom": 14.54, "density_g_per_cm3": 7.97, "formation_energy_eV_per_atom": -3.624, "band_gap_eV": 5.24, "least_direct_gap_eV": 5.36, "magnetic_order_without_4f_moments": "none"}, "measured": ["Measured at an unlisted temperature: a = 14.197 Å, b = 3.627 Å, c = 8.856 Å and β = 99.99° (Schleid and Meyer, Journal of the Less-Common Metals 149, 73, 1989; COD 1530724). The relaxed volume is 2.9% smaller. In the measured cell, the relaxed fractional coordinates put every atom within 0.04 Å of its measured place."], "notes_on_the_results": {"notes": ["Relaxed Sm₂O₃: space group C2/m, 15 atoms in the primitive cell, 14.54 Å³ per atom, 7.97 g/cm³", "Neighbours: Sm1 and Sm2 have 7 O at 2.27 to 2.74 Å. Sm3 has 7 O (6 at 2.24 to 2.54 and 1 at 3.12 Å). O1 has 6 Sm (4 at 2.54 and 2 at 2.74 Å). O2 has 4 Sm (2 at 2.25, 1 at 2.30 and 1 at 2.40 Å). O3 has 5 Sm (3 at 2.28 to 2.34, 1 at 2.63 and 1 at 3.12 Å). O4 has 4 Sm (1 at 2.24, 1 at 2.27 and 2 at 2.29 Å). O5 has 5 Sm (1 at 2.30, 2 at 2.45 and 2 at 2.52 Å). The shortest Sm–Sm distance is 3.29 Å.", "Formation energy: −3.624 eV per atom, from rhombohedral Sm (space group R-3m) and O₂ molecules.", "Magnetism: no moments. Sm's 4f moment is left out, since its 4f electrons are held in the core.", "r²SCAN had relaxed the crystal to 14.96 Å³ per atom.", "Band gap (HSEsol): 5.24 eV, indirect, from Γ to the zone-boundary point k = (1, 0, 0). The least direct gap is 5.36 eV, at a point near k = (0.88, 0, −0.06). On this structure r²SCAN's gap is 4.32 eV, from a point near k = (0, 0.52, 0) to the zone-boundary point k = (1, 0, 0), and its least direct gap is 4.45 eV. Here k is in the reciprocal axes of the conventional cell."]}, "run_times": {"this_calculation": ["Our DFT code, r²SCAN single point, 2 runs (15 atoms): 5 s (15 k-points) and 44 s (60 k-points, spin-polarised) on 4 vCPUs (Intel Xeon).", "Our DFT code, r²SCAN single point, 2 runs (15 atoms): 4 s (200 k-points) and 4 s (225 k-points) on 16 vCPUs (AMD EPYC).", "Our DFT code, r²SCAN relaxation (15 atoms, 60 k-points, 7 steps): 12 s on 16 vCPUs (AMD EPYC).", "Our DFT code, HSEsol relaxation (15 atoms, 15 k-points, 6 steps): 1.7 min on 16 vCPUs (AMD EPYC).", "Our DFT code, r²SCAN single point with band energies (15 atoms, 60 k-points, bands at 90 k-points): 5 s on 16 vCPUs (AMD EPYC).", "Our DFT code, r²SCAN single point with band energies, 2 runs (15 atoms, 60 k-points): 8 s (bands at 11 k-points) and 9 s (bands at 21 k-points) on 4 vCPUs (AMD EPYC).", "Our DFT code, HSEsol single point with band energies (15 atoms, 36 k-points, bands at 5 k-points): 95 s on 16 vCPUs (AMD EPYC).", "Together these used 63 vCPU-minutes."]}}